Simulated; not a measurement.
{"formula": "K2AgMnCl5", "space_group": "Cmc2_1", "property": "altermagnetism and spin splitting", "method": {"name": "r²SCAN+U+rVV10 (U = 1.7 eV on Mn)", "program": "dft", "known_error": "Its classing of a given order agreed with a second analysis for all 137 antiferromagnets in our tests, so it is as sure as the calculated order and structure."}, "notes": ["The remaining notes are on the crystal's structure and ground state.", "In our tests on five chlorides and bromides, the gap in r²SCAN with a U was up to 1.5 eV too narrow.", "r²SCAN+U+rVV10 can choose the wrong magnetic order, or give one to a crystal that really has none."], "caution": "The crystal's structure or ground state is in some doubt; see the notes after the results.", "structure": {"cell": {"a": 4.188, "b": 18.137, "c": 11.844}, "sites": [["K", "4a", 0, 0.1267, 0], ["K", "4a", 0, 0.1092, 0.3721], ["Ag", "4a", 0, 0.2275, 0.6718], ["Mn", "4a", 0, 0.4112, 0.2127], ["Cl", "4a", 0, 0.0372, 0.6396], ["Cl", "4a", 0, 0.3177, 0.0436], ["Cl", "4a", 0, 0.2968, 0.3287], ["Cl", "4a", 0, 0.3657, 0.6846], ["Cl", "4a", 0, 0.4807, 0.3887]], "relaxed_in": "r²SCAN+U+rVV10 (U = 1.7 eV on Mn)", "starting_structure": "a calculated one from the Alexandria database"}, "values": {"is_altermagnet": false, "largest_spin_moment_within_a_sphere_μB": 4.4, "best_other_order_less_best_altermagnet_meV_per_magnetic_atom": -12}, "ground_state": {"method": "r²SCAN+U+rVV10", "program": "dft", "energy_above_hull_meV_per_atom": 32, "magnetic_order": "antiferromagnetic"}, "notes_on_the_results": {"notes": ["In the calculated order, spins are opposed in all of the Mn–Mn pairs at 4.19 Å. The real crystal's pattern can be another.", "It isn't an altermagnet, since a translation takes one spin's atoms to the other's, which makes the two spins' bands the same at every k-point. Of the orders that were searched, the best altermagnet lies 12 meV per Mn higher. That compares the best order of each sort on the structure and k-points of the search's rougher runs, and so leaves out what each gains by relaxing.", "The remaining notes are on the crystal's structure and ground state.", "The crystal's relaxation moved far from the starting structure."]}}